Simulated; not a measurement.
{"formula": "LaZn3N3", "space_group": "P6_3/mmc", "property": "lattice thermal conductivity", "of": {"temperature_K": 600}, "method": {"name": "the phonons' Boltzmann equation with three-phonon, four-phonon and isotope scattering, and wave-like tunnelling between branches, on forces from r²SCAN", "program": "The DFT code, phono3py 4.13 and FourPhonon 1.3, with our own scripts for the force constants", "known_error": "In our tests near 300 K, some in PBEsol, crystals that were too anharmonic for this method or had imaginary modes came out at 0.3 to 4 times the measured value."}, "notes": ["The crystal is taken as perfectly ordered, and any mixing of its elements on one kind of site, as in a solid solution, would usually lower the conductivity, and greatly if their masses differ widely.", "An element's sites are numbered in the order in which the structure lists them.", "Wavevectors q are in the reciprocal axes of the conventional cell."], "caution": "Some of these results are doubtful; see the notes after them.", "structure": {"cell": {"a": 3.494, "c": 17.623}, "sites": [["La", "2a", 0, 0, 0], ["Zn", "2c", "1/3", "2/3", 0.25], ["Zn", "4f", "1/3", "2/3", 0.6367], ["N", "2d", "1/3", "2/3", 0.75], ["N", "4f", "1/3", "2/3", 0.0876]], "relaxed_in": "r²SCAN", "starting_structure": "a guess, made by putting other elements into a structure that a learned potential had relaxed, and scaling its cell"}, "values": {"conductivity_W_per_m_K": null}, "ground_state": {"method": "r²SCAN", "program": "dft", "energy_above_hull_meV_per_atom": 14, "magnetic_order": "none"}, "notes_on_the_results": {"notes": ["The conductivity isn't settled, since at 600 K the calculated widths of its phonons are on average 11.1% of their frequencies, and we trust this perturbation theory only up to 8%. The fitted force constants give no imaginary phonon.", "The solution itself came to 1.72 W/(m K), as a mean over directions. That and the figures below may be far off, and count as no values. In our tests, crystals that were too anharmonic mostly came out at 0.4 to 0.9 times their measured conductivities, but CuI at 4 times. The force constants were fitted to the forces in 56 randomly displaced supercells, with Born charges found by perturbation theory with r²SCAN.", "By direction, the solution came to 1.62 W/(m K) in the plane of a and b, and 1.90 along c.", "The heat capacity is 2.97 MJ/(m³ K). In displacements as large as classical thermal motion's, the cubic forces are 25% of the harmonic ones. The strongest bonds set that figure, which says little of a loosely held atom. Over all the modes, most of which carry little heat, the phonons' widths are on average 11.1% of their frequencies. Four-phonon collisions make 19% of the scattering of those that carry the heat.", "Half of the heat is carried by phonons below 84 cm⁻¹, and nine tenths below 189, in a spectrum that reaches 661 and whose widest gap runs from 546 to 594. Half is carried by free paths of over 3.4 nm, in modes that hold 1.3% of the heat capacity. Half is carried by phonons that are faster than 2.7 km/s, and half by those that live longer than 1.3 ps. These medians follow whichever modes still carry the heat, so more scattering can raise them.", "By frequency, in steps of 50 cm⁻¹ from zero, the shares of the heat are 36, 24, 20, 11, 2, 1, 1 and 2%, with 4% above 400. By branch, counted from the lowest at each wavevector, the first 6 carry 8, 15, 7, 4, 16 and 3%, and the other 36 together 47%.", "These are the 8 modes with the largest shares of the heat on this mesh of 507 wavevectors, each with its number of equivalent wavevectors, its frequency, speed and lifetime, and their joint share: branch 5 at q = (0, 0, 1/3), ×2, 40 cm⁻¹, 6.3 km/s, 20 ps, 9.0%; branch 2 at q = (1/13, 0, 0), ×6, 27 cm⁻¹, 3.1 km/s, 13 ps, 5.2%; branch 5 at q = (1/13, 0, 1/3), ×12, 60 cm⁻¹, 5.2 km/s, 2.7 ps, 5.1%; branch 2 at q = (1/13, 0, 1/3), ×12, 36 cm⁻¹, 3.1 km/s, 6.9 ps, 4.4%; branch 3 at q = (1/13, 0, 0), ×6, 48 cm⁻¹, 5.3 km/s, 3.3 ps, 3.9%; branch 1 at q = (1/13, 0, 1/3), ×12, 32 cm⁻¹, 2.8 km/s, 4.0 ps, 2.2%; branch 2 at q = (0, 0, 1/3), ×2, 20 cm⁻¹, 3.1 km/s, 19 ps, 2.0%; branch 1 at q = (0, 0, 1/3), ×2, 20 cm⁻¹, 3.1 km/s, 19 ps, 2.0%. The modes nearest Γ also stand for the longer waves that the mesh misses, so their shares, and those of the lowest frequencies, depend on the mesh. The four-phonon rates are sampled at random, so the lifetime and share of a mode that is scattered mostly that way can be far off.", "It would be 18% higher without four-phonon scattering, 1% higher with one isotope of each element, and the same by relaxation times. Tunnelling between modes gives 28% of it, or 0.48 W/(m K), which is left out of the shares of the heat above. Our own correction for the longest sound waves, which phono3py's mesh samples poorly, gives 9% of the conductivity. In grains of 100 nm, whose walls scatter every phonon, it is 1.54 W/(m K), or 90% as much. That includes 0.48 W/(m K) of tunnelling, which was calculated again with the walls' scattering added to the modes' widths. Of the heat in those grains, tunnelling aside, half is carried below 94 cm⁻¹ and nine tenths below 204, and the lowest three branches carry 28%. With tunnelling, the conductivity within such a grain is 1.53 W/(m K) along a, 1.53 along b and 1.56 along c. Tunnelling isn't calculated again for the mean values without four-phonon scattering and with one isotope of each element, but is held at 0.48 W/(m K).", "By the fitted force constants, the lowest optical mode at Γ is 50 cm⁻¹, moving the atoms mostly perpendicular to c, with 65% of its kinetic energy on La and 27% on Zn (27% on Zn2); and the lowest mode of the waves that double the cell, at A, is 29 cm⁻¹, moving the atoms mostly perpendicular to c, with 50% of its kinetic energy on Zn (33% on Zn2 and 16% on Zn1), 40% on La and 10% on N. Under 40 cm⁻¹ the fit can be off by tens of cm⁻¹, and can hide a weak instability. A mode can be low because its atoms are heavy, so these shares needn't show which atom is held most loosely.", "At 600 K its phonons are strongly damped. Heat then also shifts their frequencies, which is left out, and can change the value by a third or more.", "A separate calculation of its harmonic spectrum, by frozen waves, found no imaginary mode at its own wavevectors.", "The remaining notes are on the crystal's structure and ground state.", "At its size, the gap in r²SCAN is typically 20 to 40% too narrow, by our tests, and can be under half the real one."]}, "run_times": {"this_property": ["Drawing of randomly displaced supercells: 2 s on 4 vCPUs (AMD EPYC).", "r²SCAN single point, 50 runs: from 10 s (70 atoms, 6 k-points) to 35 s (70 atoms, 24 k-points) on 16 vCPUs (AMD EPYC), summing to 13 min.", "r²SCAN single point, 10 runs (42 atoms): from 19 s (9 k-points) to 25 s (10 k-points) on 4 vCPUs (AMD EPYC), summing to 3.6 min.", "r²SCAN DFPT permittivity and Born charges with their ground state (14 atoms, 162 k-points, 588-point k-mesh for the density and further k-points of its own for the field's response): 58 s on 16 vCPUs (AMD EPYC).", "phono3py and FourPhonon, phonon Boltzmann transport with three-phonon scattering and randomly sampled four-phonon processes, after a fit of force constants to given forces (14 atoms, 507 three-phonon q-points): 2.8 min on 16 vCPUs (AMD EPYC).", "Together these used 4.8 vCPU-hours."]}}